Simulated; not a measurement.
{"formula": "Ba2Mg16Zn", "space_group": "R3m", "property": "plasma frequency and Fermi velocity", "method": {"name": "r²SCAN", "program": "The DFT code and BoltzTraP2 26.3.1", "known_error": "In our tests on 28 metals, its plasma frequencies missed the measured ones by 13% in the median and were mostly too high, most of all in the magnets Fe and FeSn, at 1.7 and 2.6 times the measured."}, "notes": ["BoltzTraP2 interpolated the bands from 2891 irreducible k-points. The sums over the Fermi surface are at 300 K, without spin–orbit coupling. The plasma frequency is Drude's, unscreened. All electrons are taken to have one mean free path λ, which isn't calculated. Correlations that make electrons heavier are left out."], "values": {"plasma_frequency_eV": 3.09, "rms_fermi_velocity_1e5_m_per_s": 4.2, "resistivity_times_mean_free_path_1e-16_ohm_m2": 23.5, "lowest_plasma_frequency_eV": 2.9, "highest_plasma_frequency_eV": 3.44, "resistivity_times_mean_free_path_along_best_axis_1e-16_ohm_m2": 19.3, "resistivity_times_mean_free_path_along_worst_axis_1e-16_ohm_m2": 26.3}, "structure": {"cell": {"a": 10.547, "c": 15.426}, "sites": [["Ba", "3a", 0, 0, 0], ["Ba", "3a", 0, 0, 0.3275], ["Mg", "3a", 0, 0, 0.579], ["Mg", "9b", 0.1646, 0.8354, 0.8427], ["Mg", "9b", 0.1676, 0.8324, 0.1518], ["Mg", "9b", 0.1695, 0.8305, 0.4975], ["Mg", "18c", 0.0001, 0.2916, 0.6644], ["Zn", "3a", 0, 0, 0.7684]], "relaxed_in": "r²SCAN", "starting_structure": "a calculated one from the Alexandria database"}, "ground_state": {"method": "r²SCAN", "program": "dft", "energy_above_hull_meV_per_atom": 28, "magnetic_order": "none"}, "notes_on_the_results": {"notes": ["The plasma frequency is 2.90 eV in the ab plane and 3.44 along c, with a root mean square of 3.09. On their own k-mesh, these sums have 0.54 states per eV and atom at the Fermi level.", "The resistivity times λ is 26.3 × 10⁻¹⁶ Ω m² in the ab plane and 19.3 along c, with a harmonic mean of 23.5."]}, "run_times": {"this_property": ["r²SCAN single point with band energies, 12 runs (19 atoms, 108 k-points): from 15 s (bands at 26 k-points) to 3.6 min (bands at 1,445 k-points) on 16 vCPUs (AMD EPYC), summing to 16 min.", "BoltzTraP2, band interpolation and Boltzmann transport, 6 runs (19 atoms, 8 bands): from 2 s (58 irreducible k-points) to 63 s (2,891 irreducible k-points) on 4 vCPUs (AMD EPYC), summing to 84 s.", "Together these used 4.3 vCPU-hours."]}}